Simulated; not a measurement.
{"material": "amorphous Ta₀.₈Ti₀.₂O₂.₀₆N₀.₂₃ on 4H-SiC", "family": "amorphous insulators on GaN and silicon carbide", "design": {"channel": "4H-SiC", "host": "Ta", "guest": "Ti", "share": 0.2, "nitrogen": 0.1}, "what": "one cell of amorphous Ta₀.₈Ti₀.₂O₂.₀₆N₀.₂₃", "formula": "Ta24Ti6N6O63", "method": "Quenched from the melt with the learned potential PET-MAD, which also gave the vibrations, and relaxed with its cell in r²SCAN (our DFT code). The gap with vibrations is from one snapshot, so its difference from the gap at rest is noisy. A gap is at Γ. It passes over one filled level for every 20 anions, and up to as many empty ones that are spread over fewer than ten atoms. The optical permittivity is from r²SCAN in VASP.", "check_against_measurements": {"summary": "Barriers for holes were compared with 18 photoemission values from three groups, mostly of simple oxides on GaN. A change of insulator within one group's values was 0.63 eV off, against 1.03 eV for predicting no change, but among the metal oxides alone it was hardly better than predicting no change. Barriers for electrons failed the same check (1.6 eV off, no better than no change), and oxynitrides, the interface's own dipole and the other properties are unchecked.", "properties": {"barrier for holes": {"bar": "missed, with an error in a change of 0.63 eV, where 0.5 was allowed and predicting no change gives 1.03", "least_change_taken_as_resolved": "0.65 eV"}}, "failed": {"barrier for electrons": "an error in a change of 1.63 eV, against a bar of 0.50 and 1.60 for predicting no change"}}, "known_limit": "Against 12 measured cases on GaN and SiC, ten of this method's conduction edges were within about 0.8 eV, as often high as low. MgO's was about 3 eV too low, and that of an oxide of Al and Ti 1.5 eV too high. So a change in the barrier for electrons between insulators was no better than predicting none.", "caveats": ["By our own rule, a cell is partly crystallised if its cations' strongest Bragg peak is over half a perfect crystal's. Glassy ones have 0.15 to 0.4 of it, and some lie between.", "The hybrid's gaps of these glasses can miss those of real films by about 2 eV either way. Silica's is 9.9 eV against a measured 8.9 (Afanas'ev and Stesmans, 2000), and MgO's barriers on GaN are 2.3 eV for holes and 0.1 for electrons, against a measured 1.2 and 2.8 (Supardan and colleagues, 2019)."], "quench_ps": 13.8, "partly_crystallised": false, "density_g_cm3": 6.29, "optical_permittivity_zz": 4.319, "gap_ev": {"r2scan": 3.522, "hse06": 4.471, "dielectric_dependent_pbe0": 5.064, "dielectric_dependent_pbe0_with_vibrations": 4.879}, "cations": {"Ta": {"anions_around": 5.292, "median_bond_angstrom": 1.947}, "Ti": {"anions_around": 5.5, "median_bond_angstrom": 1.919}}, "largest_force_left_ev_angstrom": 0.027, "structure_from_learned_potential": {"lattice_angstrom": [[11.503, 0.0, 0.0], [0.0, 11.503, 0.0], [0.0, 0.0, 11.503]], "sites_fractional": [["O", 0.1375, 0.8462, 0.6529], ["Ta", 0.0647, 0.2588, 0.0563], ["Ta", 0.2564, 0.155, 0.7999], ["O", 0.157, 0.1608, 0.1576], ["O", 0.41, 0.1574, 0.7214], ["O", 0.6692, 0.8599, 0.9177], ["O", 0.6647, 0.2469, 0.3019], ["Ta", 0.239, 0.2592, 0.4804], ["O", 0.5398, 0.9595, 0.777], ["O", 0.7001, 0.0364, 0.652], ["Ta", 0.1649, 0.85, 0.8249], ["O", 0.1526, 0.4068, 0.0811], ["O", 0.568, 0.5272, 0.0746], ["O", 0.4572, 0.9686, 0.5609], ["N", 0.565, 0.4595, 0.3156], ["Ta", 0.2219, 0.7155, 0.5966], ["O", 0.1305, 0.9442, 0.3666], ["O", 0.1693, 0.3947, 0.4192], ["Ta", 0.8982, 0.6187, 0.2532], ["O", 0.3944, 0.3059, 0.4483], ["O", 0.7791, 0.512, 0.9021], ["Ta", 0.477, 0.8429, 0.2019], ["O", 0.2991, 0.4404, 0.8181], ["O", 0.5779, 0.0589, 0.9972], ["Ti", 0.7922, 0.1668, 0.7109], ["O", 0.8571, 0.8766, 0.0649], ["O", 0.4509, 0.6855, 0.2062], ["N", 0.1512, 0.0248, 0.7984], ["Ta", 0.711, 0.4614, 0.0414], ["O", 0.9983, 0.1339, 0.9619], ["Ta", 0.5166, 0.8157, 0.5243], ["O", 0.976, 0.6511, 0.093], ["O", 0.6344, 0.8735, 0.1651], ["O", 0.0722, 0.1877, 0.4807], ["O", 0.4421, 0.8616, 0.0423], ["O", 0.1056, 0.9368, 0.1431], ["O", 0.4499, 0.302, 0.9412], ["Ta", 0.5326, 0.0847, 0.6467], ["O", 0.3007, 0.5554, 0.0063], ["O", 0.947, 0.1029, 0.6898], ["O", 0.5245, 0.8571, 0.3668], ["Ti", 0.7099, 0.9418, 0.0467], ["Ta", 0.1792, 0.5537, 0.3644], ["O", 0.0014, 0.5347, 0.3366], ["O", 0.9333, 0.5794, 0.7283], ["Ta", 0.937, 0.113, 0.5079], ["Ta", 0.308, 0.3807, 0.9849], ["O", 0.1489, 0.751, 0.9911], ["Ta", 0.0062, 0.8246, 0.0838], ["O", 0.9566, 0.3599, 0.9663], ["O", 0.0135, 0.8859, 0.9067], ["Ta", 0.0228, 0.8269, 0.4131], ["O", 0.8133, 0.2098, 0.5598], ["O", 0.7694, 0.0756, 0.1271], ["Ti", 0.7086, 0.913, 0.7704], ["O", 0.7294, 0.5874, 0.589], ["O", 0.8726, 0.1216, 0.3503], ["N", 0.1592, 0.7105, 0.4389], ["O", 0.6336, 0.198, 0.7868], ["O", 0.0771, 0.5349, 0.8988], ["Ti", 0.558, 0.3014, 0.4197], ["Ta", 0.1467, 0.5902, 0.0437], ["O", 0.2597, 0.1362, 0.3695], ["Ti", 0.447, 0.9491, 0.9112], ["N", 0.6914, 0.2973, 0.0356], ["Ta", 0.4546, 0.5144, 0.2119], ["O", 0.1695, 0.6063, 0.2076], ["Ta", 0.9171, 0.4327, 0.83], ["Ta", 0.6446, 0.5461, 0.4427], ["O", 0.8306, 0.315, 0.7678], ["Ta", 0.2082, 0.0317, 0.2517], ["Ta", 0.1673, 0.5029, 0.7545], ["Ta", 0.8451, 0.6825, 0.6441], ["N", 0.2042, 0.2559, 0.927], ["O", 0.1852, 0.6773, 0.7657], ["O", 0.0548, 0.3892, 0.7325], ["O", 0.3479, 0.9541, 0.2278], ["Ta", 0.7997, 0.1937, 0.2257], ["O", 0.9364, 0.72, 0.5177], ["O", 0.6329, 0.3982, 0.5181], ["Ti", 0.9802, 0.0375, 0.8445], ["O", 0.7645, 0.6215, 0.3509], ["N", 0.9578, 0.7842, 0.2675], ["O", 0.9398, 0.9481, 0.4948], ["O", 0.3752, 0.7554, 0.598], ["Ta", 0.5861, 0.2121, 0.942], ["O", 0.2078, 0.545, 0.5952], ["O", 0.8136, 0.5041, 0.1587], ["O", 0.6485, 0.8167, 0.6134], ["O", 0.228, 0.2366, 0.644], ["O", 0.5688, 0.1754, 0.517], ["O", 0.9374, 0.2681, 0.1697], ["O", 0.3568, 0.0738, 0.9147], ["O", 0.8094, 0.031, 0.842], ["O", 0.3802, 0.3856, 0.1404], ["O", 0.3213, 0.8603, 0.8458], ["O", 0.5288, 0.6498, 0.4758], ["O", 0.3367, 0.5378, 0.3364], ["O", 0.8291, 0.8081, 0.7457]]}, "structure_after_r2scan": {"lattice_angstrom": [[11.455, -0.026, 0.116], [-0.026, 11.765, 0.121], [0.116, 0.121, 11.211]], "sites_fractional": [["O", 0.1336, 0.8487, 0.6462], ["Ta", 0.0645, 0.2587, 0.0513], ["Ta", 0.2555, 0.1471, 0.804], ["O", 0.1504, 0.1547, 0.1541], ["O", 0.4105, 0.1389, 0.726], ["O", 0.6658, 0.8505, 0.9225], ["O", 0.663, 0.251, 0.3012], ["Ta", 0.2368, 0.2525, 0.4766], ["O", 0.5429, 0.9523, 0.7763], ["O", 0.7111, 0.0412, 0.66], ["Ta", 0.1608, 0.8498, 0.8222], ["O", 0.1501, 0.4057, 0.0761], ["O", 0.569, 0.5217, 0.0716], ["O", 0.4886, 0.9677, 0.5497], ["N", 0.5632, 0.4633, 0.3188], ["Ta", 0.225, 0.7272, 0.5883], ["O", 0.1242, 0.9518, 0.3672], ["O", 0.1673, 0.3898, 0.4244], ["Ta", 0.8995, 0.6156, 0.262], ["O", 0.3923, 0.3028, 0.4461], ["O", 0.7798, 0.5074, 0.9095], ["Ta", 0.4782, 0.8402, 0.1974], ["O", 0.3019, 0.4406, 0.8099], ["O", 0.5707, 0.0604, 0.9915], ["Ti", 0.7928, 0.1882, 0.7], ["O", 0.8576, 0.8703, 0.0743], ["O", 0.4568, 0.683, 0.2034], ["N", 0.1443, 0.0233, 0.7979], ["Ta", 0.7137, 0.4561, 0.0527], ["O", 0.994, 0.1349, 0.9628], ["Ta", 0.5305, 0.8114, 0.5263], ["O", 0.9758, 0.648, 0.0962], ["O", 0.6292, 0.8862, 0.1591], ["O", 0.0717, 0.1775, 0.4772], ["O", 0.4366, 0.8527, 0.0353], ["O", 0.1129, 0.9277, 0.1403], ["O", 0.4514, 0.2981, 0.9417], ["Ta", 0.5429, 0.0815, 0.6478], ["O", 0.2999, 0.554, 0.0007], ["O", 0.934, 0.107, 0.6951], ["O", 0.5357, 0.8387, 0.3652], ["Ti", 0.723, 0.9445, 0.0362], ["Ta", 0.1768, 0.5504, 0.3807], ["O", 0.998, 0.5352, 0.3555], ["O", 0.9183, 0.5964, 0.7363], ["Ta", 0.932, 0.1086, 0.4982], ["Ta", 0.3099, 0.3819, 0.9812], ["O", 0.1475, 0.745, 0.988], ["Ta", 0.0094, 0.8191, 0.0872], ["O", 0.9619, 0.3557, 0.9514], ["O", 0.0128, 0.8863, 0.9111], ["Ta", 0.0214, 0.8285, 0.4161], ["O", 0.815, 0.2187, 0.547], ["O", 0.7681, 0.0776, 0.1227], ["Ti", 0.7162, 0.9138, 0.7798], ["O", 0.7279, 0.5804, 0.5971], ["O", 0.8693, 0.1227, 0.3426], ["N", 0.1572, 0.7182, 0.4322], ["O", 0.6368, 0.2025, 0.7854], ["O", 0.0777, 0.5356, 0.8926], ["Ti", 0.5562, 0.3062, 0.4198], ["Ta", 0.1459, 0.5847, 0.0455], ["O", 0.2639, 0.1345, 0.3625], ["Ti", 0.4426, 0.9509, 0.9109], ["N", 0.695, 0.2922, 0.0461], ["Ta", 0.4534, 0.5168, 0.2126], ["O", 0.1655, 0.594, 0.2119], ["Ta", 0.9178, 0.4436, 0.8221], ["Ta", 0.6418, 0.5451, 0.4546], ["O", 0.8303, 0.3325, 0.7528], ["Ta", 0.2107, 0.0293, 0.2478], ["Ta", 0.1734, 0.5107, 0.7472], ["Ta", 0.8279, 0.6961, 0.6469], ["N", 0.207, 0.2573, 0.9249], ["O", 0.1895, 0.6797, 0.7585], ["O", 0.0548, 0.4108, 0.7119], ["O", 0.3522, 0.9492, 0.2314], ["Ta", 0.7934, 0.1985, 0.2142], ["O", 0.9267, 0.7244, 0.5187], ["O", 0.6259, 0.397, 0.5256], ["Ti", 0.976, 0.037, 0.8492], ["O", 0.7599, 0.6226, 0.3552], ["N", 0.9596, 0.7793, 0.2709], ["O", 0.933, 0.9482, 0.4982], ["O", 0.3766, 0.776, 0.5909], ["Ta", 0.5886, 0.212, 0.9458], ["O", 0.213, 0.5568, 0.5787], ["O", 0.8171, 0.4995, 0.1699], ["O", 0.6688, 0.8002, 0.6156], ["O", 0.2295, 0.2273, 0.6435], ["O", 0.5734, 0.1819, 0.5219], ["O", 0.9354, 0.2729, 0.1663], ["O", 0.3415, 0.0653, 0.9297], ["O", 0.8029, 0.0165, 0.8754], ["O", 0.3766, 0.391, 0.1408], ["O", 0.3166, 0.8664, 0.8373], ["O", 0.5264, 0.6449, 0.4945], ["O", 0.3329, 0.5382, 0.3416], ["O", 0.8415, 0.8213, 0.7504]]}, "run_times": ["r²SCAN and HSE06 on the channel's crystal in our DFT code (8 atoms): 8 s on 16 vCPUs (Intel Xeon).", "melt, quench and vibrations of the glass with PET-MAD, 6 runs (99 atoms): 1,449 to 2,530 s each on 4 vCPUs (AMD EPYC, Intel Xeon).", "r²SCAN relaxation of the glass in our DFT code, 6 runs (99 atoms): 272 to 1,160 s each on 16 vCPUs (AMD EPYC, Intel Xeon).", "levels of the glass in our DFT code, once with HSE06 and twice with dielectric-dependent PBE0, 6 runs (99 atoms): 320 to 517 s each on 16 vCPUs (AMD EPYC, Intel Xeon).", "melt and quench of the insulator on the channel with PET-MAD, 10 runs (278 atoms): 776 to 1,939 s each on 16 vCPUs (AMD EPYC, Intel Xeon).", "r²SCAN relaxation of the stack in our DFT code, 10 runs (374 atoms): 213 to 686 s each on 16 vCPUs (AMD EPYC, Intel Xeon)."]}